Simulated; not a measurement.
{"formula": "RbH2PO3", "space_group": "P2_1/c", "property": "point defect", "of": {"defect": "O vacancy", "site": ["O", "4e", 0.3297, 0.1291, 0.7612]}, "method": {"name": "r²SCAN supercell at one k-point, searched from several starting structures in PBEsol, corrected for its size, and set against HSE06's band edges", "program": "VASP 6.6.1, with our DFT code for the band edges and the permittivity, and pydefect 0.10.1 for the correction", "known_error": "Seven anion vacancies' levels were 0.6 eV from measured ones on average; formation energies were 0.5 eV off for Schottky and Frenkel pairs, nearly all in halides, and a like calculation of neutral oxygen vacancies was 0.8 eV off."}, "notes": ["The remaining notes are on the crystal's structure and ground state.", "The gap in r²SCAN is typically 20 to 30% too narrow, by our tests."], "caution": "Some of these results are doubtful; see the notes after them.", "values": {"host_band_gap_eV": 8.1, "stable_charges": [2, 0], "further_charges_may_be_stable": true, "transition_levels": [{"charges": "+2/0", "above_valence_band_eV": 2.94, "below_conduction_band_eV": 5.16}], "formation_energy_with_fermi_level_at_valence_band_top_eV": {"+2": -5.56, "0": 0.32}, "formation_energy_with_fermi_level_in_mid_gap_eV": 0.32, "growth_for_these_energies": {"chemical_potentials_from_elements_at_0_K_eV": {"O": -3.41}, "in_equilibrium_with": ["solid PH₃ from our own calculations", "solid Rb₂HPO₃ (structure by analogy)", "solid RbH₂PO₄ from the Materials Project", "solid RbPO₃ from the Materials Project"]}}, "structure": {"cell": {"a": 7.547, "b": 8.695, "c": 12.535, "beta": 102.59}, "sites": [["Rb", "4e", 0.0531, 0.0192, 0.2305], ["Rb", "4e", 0.3992, 0.2408, 0.4875], ["H", "4e", 0.1945, 0.5906, 0.0187], ["H", "4e", 0.2676, 0.5916, 0.5487], ["H", "4e", 0.2357, 0.1505, 0.6931], ["H", "4e", 0.3704, 0.6384, 0.2444], ["P", "4e", 0.0719, 0.715, 0.0027], ["P", "4e", 0.4738, 0.5022, 0.2529], ["O", "4e", -0.0008, 0.7368, 0.1036], ["O", "4e", 0.062, 0.1891, 0.604], ["O", "4e", 0.1943, 0.6436, 0.4815], ["O", "4e", 0.3297, 0.1291, 0.7612], ["O", "4e", 0.395, 0.0052, 0.1374], ["O", "4e", 0.4497, 0.5149, 0.847]], "relaxed_in": "r²SCAN", "starting_structure": "a measured one from the Crystallography Open Database"}, "ground_state": {"method": "r²SCAN", "program": "our DFT code", "energy_above_hull_meV_per_atom": 4, "magnetic_order": "none"}, "notes_on_the_results": {"notes": ["Charges from +2 to −2 were calculated, in a supercell of 112 atoms whose images lie 11.5 Å apart. There, at one mean-value k-point, away from Γ, VASP relaxed 13 defect structures with PBEsol, and then, with r²SCAN, the best at each charge that the defect held. A relaxation stops, often at its first step in the second functional, once it is predicted to gain under 4 meV more in the first or 8 meV in the second, and that gain is counted. One that runs out of steps may have up to 50 meV left. The size correction (after Kumagai and Oba) uses a static permittivity of 4.7 to 5.6 by axis. Of three sites it is on the one that is lowest at a charge of +2, by 0.08 and 1.09 eV in PBEsol. Its other charges were started only there, and on another site its levels may differ. Of the six sites that O has, only three were calculated.", "Aligned by the mean electrostatic potential, HSE06's valence-band top lies 0.77 eV below r²SCAN's, and its conduction-band bottom 0.25 eV above r²SCAN's, whose gap is 7.08 eV with the supercell's settings. Unless it is said below, a deep level stays put while those edges move, so its depth changes by that edge's shift.", "The level (+2/0) takes more than one electron at once (negative U), and there the charge +1 lies 1.09 eV higher.", "At a charge of +2, one H atom nearby moves 2.0 Å away from the site, and then has 1 O at 1.09 Å, while one other H atom moves 1.1 Å. At a charge of 0, its nearest H (at first 1.00 Å away) moves about 0.55 Å inwards. At a charge of −2, one H atom nearby moves 1.7 Å, and then has 1 P at 1.53 Å.", "By these energies the crystal can't form from H₂ and O₂ at 1000 K and 1 bar (−0.71 eV for H and −1.10 eV for O), so, of the growths that its competing phases allow, the one that needs the least of those gases is taken, whether or not it is the best. These energies put the crystal 4 meV per atom above its competing phases of other formulas, which is within the functional's error, so it is taken as level with them, which narrows the chemical potentials' range or fixes them.", "The following capture's numbers are only for information, and aren't settled, since the energy of one of its two charges isn't. At a charge of −2 the defect can capture a hole from the valence-band top, which frees 6.30 eV. The atoms then rearrange, by 9.2 amu^½ Å in mass-weighted distance, and give 2.11 eV to phonons, so the emission peaks at 4.19 eV. Of that relaxation, 0.36 eV is the correction for the cell's size, mostly for the ions' polarisation beyond it. The motion and its forces are only those within the cell. An atom moves by 1.5 Å or more, so that distance is too long if a like site lies nearer. By the forces that set off that motion, the phonons' mean energy is 68 meV, and so the Huang–Rhys factor is 31. That makes the band 0.89 eV wide at half its height in the cold, and 0.96 eV at 300 K. The two states' parabolas cross 2.1 eV up, which is the classical barrier to capture without light. Any error in HSE06's gap passes into these energies. This capture is at the level (−1/−2), 6.30 eV above the valence-band top and 1.80 eV below the conduction-band bottom. That isn't among the levels above, since the state at a charge of −1 misses being stable by 0.22 eV where it comes nearest. In that state, with one unpaired electron and 81% of the atoms' spin on one P and two H, one H atom nearby moves 1.8 Å, into the empty site, and then has 1 P at 1.52 Å.", "At a charge of −2, but for the move of the conduction-band bottom to HSE06's, electrons are bound hardly more deeply than in the perfect crystal, if at all, and may lie on the host. So that charge isn't counted. Whether a charge more negative than 0 is stable isn't known, since that turns on an energy that this method can't give.", "These numbers aren't settled, and are only for information. With the Fermi level at the valence-band top, the formation energy came out at 7.07 eV at a charge of −1 and 13.36 eV at −2. Counted from the valence-band top, the runs put the level (0/−2) at 6.52 eV.", "With the Fermi level at the valence-band top, the formation energy is −1.53 eV at a charge of +1. By these runs that charge is never stable.", "With the Fermi level less than 2.78 eV above the valence-band top its energy is below zero, so it would form until it had pushed the Fermi level back.", "Only the nearest neighbours are listed, so longer bonds may be left out. HSE06 often makes so wide a gap too narrow, by a few tenths of an eV or, in the widest, by over 2 eV, so levels may lie further from one edge or both than is given, and one just inside the true gap may be missed. The edges' error also passes into the formation energies of charged states, and of those with a shallow or localised carrier."]}, "run_times": {"this_property": ["Our DFT code, r²SCAN single point (56 atoms, 12 k-points): 10 s on 16 vCPUs (AMD EPYC).", "Our DFT code, HSE06 single point with band energies (56 atoms, 12 k-points, bands at 2 k-points): 3.8 min on 32 vCPUs (AMD EPYC).", "Our DFT code, r²SCAN single point with band energies (56 atoms, 24 k-points, bands at 4 k-points): 12 s on 16 vCPUs (AMD EPYC).", "Our DFT code, r²SCAN DFPT Γ-point phonons, permittivity and Born charges with their ground state (56 atoms, 12 k-points, further k-points of its own for the field's response): 2.8 min on 16 vCPUs (AMD EPYC).", "pydefect, finite-size charge corrections, 16 runs: 2 to 3 s each on 4 vCPUs, summing to 41 s.", "Its runs, timed or not, include those on the perfect crystal, and any on an element, but not those behind its hull of competing phases."]}}